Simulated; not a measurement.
{"formula": "Ag2Al2Te3S", "space_group": "C2", "property": "point defect", "of": {"defect": "interstitial H"}, "method": {"name": "r²SCAN+rVV10 supercell at one k-point, searched from several starting structures in PBEsol, corrected for its size, and set against HSE06's band edges", "program": "VASP 6.6.1, with our DFT code for the band edges and the permittivity, and pydefect 0.10.1 for the correction", "known_error": "Hydrogen's levels were 0.07 eV from measured ones on average in eight semiconductors; formation energies were 0.5 eV off for Schottky and Frenkel pairs, nearly all in halides, and a like calculation of neutral oxygen vacancies was 0.8 eV off."}, "notes": ["Charges from +1 to −1 were calculated, in a supercell of 48 atoms whose images lie 11.5 Å apart. There, at one mean-value k-point, away from Γ, VASP relaxed twelve defect structures with PBEsol, and then, with r²SCAN+rVV10, the best at each charge that the defect held. A relaxation stops, often at its first step in the second functional, once it is predicted to gain under 4 meV more in the first or 8 meV in the second, and that gain is counted. One that runs out of steps may have up to 50 meV left. The size correction (after Kumagai and Oba) uses a static permittivity of 8.9 to 9.5 by axis.", "H₂ is taken as no richer than at 1000 K and 1 bar, and all else is at 0 K. Steam and hydrogen's other gaseous compounds are counted only as solids at 0 K, so in a crystal that hydrogen reduces easily the true formation energy is higher.", "Only its likeliest places were calculated, so a lower one may have been missed. Only the nearest neighbours are listed, so longer bonds may be left out.", "The remaining notes are on the crystal's structure and ground state.", "r²SCAN+rVV10 puts Cu's and Ag's filled d levels too high, so such a compound's gap is typically 0.6 to 1.1 eV too narrow, and can close."], "structure": {"cell": {"a": 12.931, "b": 6.252, "c": 6.12, "beta": 116.75}, "sites": [["Ag", "4c", 0.1121, 0, 0.8313], ["Al", "4c", 0.1183, 0.4647, 0.3849], ["Te", "2a", 0, 0.7032, 0], ["Te", "4c", 0.2476, 0.2207, 0.2635], ["S", "2b", 0, 0.2751, 0.5]], "relaxed_in": "r²SCAN+rVV10", "starting_structure": "a calculated one, made by putting other elements into a structure from the Materials Project or the Crystallography Open Database and relaxing it with the learned potential PET-OMat"}, "values": {"host_band_gap_eV": 2.15, "stable_charges": [1, -1], "transition_levels": [{"charges": "+1/-1", "above_valence_band_eV": 0.85, "below_conduction_band_eV": 1.31}], "formation_energy_with_fermi_level_at_valence_band_top_eV": {"+1": 0.9, "-1": 2.59}, "formation_energy_with_fermi_level_in_mid_gap_eV": 1.52, "growth_for_these_energies": {"favours_the_defect": "most", "chemical_potentials_from_elements_at_0_K_eV": {"H": -0.71}, "in_equilibrium_with": ["H₂ gas at 1000 K and 1 bar"]}}, "ground_state": {"method": "r²SCAN+rVV10", "program": "our DFT code", "energy_above_hull_meV_per_atom": 37, "magnetic_order": "none"}, "notes_on_the_results": {"notes": ["Aligned by the mean electrostatic potential, HSE06's valence-band top lies 0.35 eV below r²SCAN+rVV10's, and its conduction-band bottom 0.12 eV above r²SCAN+rVV10's, whose gap is 1.69 eV with the supercell's settings. These values leave out spin–orbit coupling, which narrows the ground state's gap by 0.09 eV. Unless it is said below, a deep level stays put while those edges move, so its depth changes by that edge's shift.", "The level (+1/−1) takes more than one electron at once (negative U), and there the charge 0 lies 0.78 eV higher by a hydrogen-like estimate.", "At a charge of +1, it has 1 S at 1.36 Å, and one Ag atom has moved 1.0 Å away from it. At a charge of −1, it has 2 Al at 1.78 Å."]}, "run_times": {"this_property": ["Our DFT code, r²SCAN single point, 2 runs (8 atoms): 8 s (48 k-points) and 11 s (180 k-points) on 4 vCPUs.", "Our DFT code, r²SCAN single point with band energies, 3 runs (8 atoms): from 8 s (48 k-points, bands at 5 k-points) to 20 s (48 k-points, bands at 106 k-points) on 4 vCPUs, summing to 36 s.", "Our DFT code, HSE06 single point with band energies (8 atoms, 50 k-points, bands at 4 k-points): 2.2 min on 16 vCPUs (AMD EPYC).", "Our DFT code, r²SCAN DFPT Γ-point phonons, permittivity and Born charges with their ground state (8 atoms, 72 k-points, further k-points of its own for the field's response): 76 s on 16 vCPUs (Intel Xeon).", "pydefect, finite-size charge corrections, 12 runs: 2 to 4 s each on 4 vCPUs (AMD EPYC), summing to 45 s.", "Its runs, timed or not, include those on the perfect crystal, and any on an element, but not those behind its hull of competing phases."]}}